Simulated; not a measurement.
{"formula": "YAgTe2", "space_group": "P-42_1m", "property": "Seebeck coefficient against doping and temperature", "of": {"carriers": "electrons"}, "method": {"name": "Boltzmann equation at a constant relaxation time, on HSE06's bands with spin–orbit coupling, as our own script fitted them to its levels and r²SCAN's", "program": "The DFT code and BoltzTraP2 26.3.1", "known_error": "In our only tests with gaps over 1 eV in r²SCAN, on three oxides and TiCoSb, whose gaps reach 2.2 eV, it fell short of all 14 measured coefficients, typically by a third."}, "notes": ["BoltzTraP2 interpolated the bands from 202 k-points that symmetry leaves distinct, and misses further points near the edges by about 2 meV.", "Each mass is that of one parabolic band with as many electrons and the same conductivity or Seebeck coefficient.", "The values without an axis are for grains of all orientations side by side.", "While one sign of carrier conducts, the coefficient depends on how the relaxation time changes with energy, and not on its length. The second set of values has scattering in proportion to the density of states, which in doped crystals missed measurements by more, nearly always falling short, and sometimes had the wrong sign.", "Doping only moves the Fermi level in the static crystal's bands, which is crude at 10²¹ per cm³. Phonon drag and polarons are left out, and whether the crystal can be so doped or so heated isn't calculated.", "The remaining notes are on the crystal's structure and ground state.", "r²SCAN+rVV10 puts Cu's and Ag's filled d levels too high, so such a compound's gap is typically 0.6 to 1.1 eV too narrow, and can close."], "caution": "The crystal's structure or ground state is in some doubt; see the notes after the results.", "values": {"net_doping_per_cm3": [1e+18, 1e+19, 1e+20, 1e+21], "seebeck_coefficient_microvolt_per_K": {"300 K": [-467, -277, -134, -53], "600 K": [-599, -403, -222, -98], "900 K": [-674, -477, -287, -135]}, "seebeck_coefficient_with_scattering_by_density_of_states_microvolt_per_K": {"300 K": [-374, -186, -72, -2], "600 K": [-504, -310, -145, -22], "900 K": [-576, -380, -196, -49]}, "seebeck_coefficient_by_axis_microvolt_per_K": {"a": {"300 K": [-466, -276, -127, -65], "600 K": [-596, -400, -221, -112], "900 K": [-681, -485, -296, -149]}, "c": {"300 K": [-467, -278, -139, -44], "600 K": [-600, -404, -222, -89], "900 K": [-670, -473, -282, -125]}}, "conductivity_over_relaxation_time_1e18_per_ohm_m_s": {"300 K": [0.058, 0.56, 4.6, 44], "600 K": [0.048, 0.47, 4.5, 43], "900 K": [0.044, 0.44, 4.4, 40]}, "conductivity_over_relaxation_time_by_axis_1e18_per_ohm_m_s": {"a": {"300 K": [0.034, 0.33, 2.7, 26], "600 K": [0.027, 0.27, 2.6, 26], "900 K": [0.026, 0.26, 2.5, 25]}, "c": {"300 K": [0.11, 1.0, 8.3, 79], "600 K": [0.088, 0.88, 8.4, 76], "900 K": [0.082, 0.81, 8.0, 71]}}, "undoped_seebeck_coefficient_microvolt_per_K": {"900 K": 99}, "undoped_seebeck_coefficient_with_scattering_by_density_of_states_microvolt_per_K": {"900 K": 412}, "undoped_seebeck_coefficient_by_axis_microvolt_per_K": {"a": {"900 K": 371}, "c": {"900 K": -252}}, "undoped_conductivity_over_relaxation_time_1e18_per_ohm_m_s": {"900 K": 0.0013}, "undoped_conductivity_over_relaxation_time_by_axis_1e18_per_ohm_m_s": {"a": {"900 K": 0.0011}, "c": {"900 K": 0.0017}}, "undoped_carriers_of_each_sign_per_cm3": {"900 K": 1.3e+16}, "fermi_level_above_the_conduction_band_bottom_eV": {"300 K": [-0.07, -0.01, 0.08, 0.3], "600 K": [-0.21, -0.09, 0.04, 0.28], "900 K": [-0.39, -0.21, -0.02, 0.25]}, "conductivity_mass_in_electron_masses": {"300 K": [0.49, 0.5, 0.62, 0.65], "600 K": [0.59, 0.6, 0.62, 0.66], "900 K": [0.64, 0.64, 0.65, 0.7]}, "seebeck_mass_in_electron_masses": {"300 K": [0.81, 0.85, 1.1, 1.8], "600 K": [1.1, 1.1, 1.2, 1.8], "900 K": [1.4, 1.4, 1.4, 1.8]}, "highest_power_factor_over_relaxation_time_1e10_W_per_m_K2_s": {"300 K": 12, "600 K": 41, "900 K": 73}, "doping_at_that_power_factor_per_cm3": {"300 K": 1e+21, "600 K": 1e+21, "900 K": 1e+21}, "seebeck_coefficient_at_that_power_factor_microvolt_per_K": {"300 K": -53, "600 K": -98, "900 K": -135}, "with_a_coefficient_of_at_least_100_microvolt_per_K": {"highest_power_factor_over_relaxation_time_1e10_W_per_m_K2_s": {"300 K": 9.2, "600 K": 40}, "doping_at_that_power_factor_per_cm3": {"300 K": 2e+20, "600 K": 9e+20}, "seebeck_coefficient_at_that_power_factor_microvolt_per_K": {"300 K": -101, "600 K": -101}}, "gap_of_these_bands_eV": 1.38}, "structure": {"cell": {"a": 7.114, "c": 4.633}, "sites": [["Ag", "2a", 0, 0, 0], ["Y", "2c", 0, 0.5, 0.2001], ["Te", "4e", 0.2026, 0.7026, 0.7129]], "relaxed_in": "r²SCAN+rVV10", "starting_structure": "a calculated one from the Materials Project"}, "ground_state": {"method": "r²SCAN+rVV10", "program": "dft", "energy_above_hull_meV_per_atom": 2, "magnetic_order": "none"}, "notes_on_the_results": {"notes": ["The bands are r²SCAN's, corrected by a fit to HSE06's own levels at 37 k-points. Near the edges the fit misses a point that is left out of it by about 7 meV, on average.", "The bands have a gap of 1.38 eV, against a gap of 1.06 eV in r²SCAN with spin–orbit coupling.", "Within 0.3 eV of their bottom, the conduction bands have minima at a point near k = (0, 0, 0.05) (2 valleys) and at R (2 valleys, shared by 2 bands, 0.26 eV higher). Here k is in the reciprocal axes of the conventional cell. Valleys with a barrier of under 15 meV between them count as one.", "The undoped values hang on the gap, and the coefficient above all on the assumption that electrons and holes have the same relaxation time. At 900 K they hold only for a perfect crystal, since a real one's defects can outnumber so few carriers. At 300 and 600 K the gap is too wide for the sums to give them.", "The highest power factor is sought among the dopings of 10¹⁷ to 10²¹ per cm³ that give the coefficient the carriers' own sign, and leave the Fermi level within 0.5 eV of the gap. At 300, 600 and 900 K it is still rising at one of those limits. At 300 and 600 K its coefficient is under 100 μV/K in size, so the carriers' own conduction of heat would leave a poor thermoelectric.", "The remaining notes are on the crystal's structure and ground state.", "Only estimates put some other structures of this formula higher, so one may still be lower. They rest on stored DFT results in the DFT code's r²SCAN, shifted by a fit to the scale of the DFT code's r²SCAN+rVV10. Only the shift depends on structures that a learned potential relaxed."]}, "run_times": {"this_property": ["r²SCAN single point, 2 runs (8 atoms): 10 s (48 k-points) and 25 s (160 k-points) on 4 vCPUs.", "r²SCAN single point with band energies, 4 runs (8 atoms, 48 k-points): from 9 s (bands at 6 k-points) to 16 s (bands at 46 k-points) on 4 vCPUs (Intel Xeon), summing to 51 s.", "r²SCAN+SOC single point with band energies, 3 runs (8 atoms, 48 k-points): from 14 s (bands at 27 k-points) to 32 s (bands at 81 k-points) on 16 vCPUs (AMD EPYC), summing to 78 s.", "r²SCAN+SOC single point with band energies, 5 runs (8 atoms, 48 k-points): from 29 s (bands at 6 k-points) to 37 s (bands at 12 k-points) on 4 vCPUs (AMD EPYC), summing to 2.6 min.", "Gaussian-process model of a hybrid's correction to the bands, 3 runs: 1 to 2 s each on 4 vCPUs, summing to 4 s.", "HSE06+SOC single point with band energies, 2 runs (8 atoms, 16 k-points, light settings): 2.3 min (bands at 12 k-points) and 2.6 min (bands at 18 k-points) on 16 vCPUs (AMD EPYC).", "BoltzTraP2, band interpolation and Boltzmann transport (8 atoms, 18 bands, 202 irreducible k-points): 9 s on 4 vCPUs (Intel Xeon).", "BoltzTraP2, band interpolation and search for valleys (8 atoms, 18 bands, 202 irreducible k-points): 8 s on 4 vCPUs (Intel Xeon).", "Together these used 2.0 vCPU-hours."]}}